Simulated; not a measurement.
{"formula": "Mn2SiO3(OH)2·H2O", "space_group": "Pca2_1", "property": "effective masses", "method": {"name": "r²SCAN+U+rVV10 without spin–orbit coupling or phonons, as the bare bands' conductivity masses, averaged over each edge's carriers at 300 K", "program": "The DFT code and BoltzTraP2 26.3.1"}, "notes": ["The layers lie in the ac plane.", "A carrier's mass is the harmonic mean over directions.", "The distance to the next band is the least at one k-point, among the states within 0.1 eV of the edge.", "The moments are held in their order, which a real crystal may have lost at 300 K. Another order, even of nearly the same energy, can halve or double a heavy mass.", "Values are capped at 50 mₑ. A heavier mass is only rough, and the interpolation's noise can make it far too light.", "These masses can depend strongly on the U, and with the same U two codes differed by a quarter in one of our tests. Real carriers in such a crystal may hop as small polarons, which are left out.", "Coordinates of k are in the reciprocal axes of the conventional cell.", "The remaining notes are on the crystal's structure and ground state.", "In our tests on oxides of divalent Mn or Ni, the gap in r²SCAN with a U was mostly too narrow, by up to 1.8 eV.", "r²SCAN+U+rVV10 can choose the wrong magnetic order, or give one to a crystal that really has none."], "caution": "Some of these results are doubtful; see the notes after them.", "structure": {"cell": {"a": 12.672, "b": 7.178, "c": 5.322}, "sites": [["Mn", "4a", 0.0409, 0.1696, 0], ["Mn", "4a", 0.1891, 0.183, 0.4797], ["H", "4a", -0.0006, 0.334, 0.5038], ["H", "4a", 0.0636, 0.4804, 0.6795], ["H", "4a", 0.1187, 0.889, 0.2335], ["H", "4a", 0.1818, 0.4601, 0.1288], ["Si", "4a", 0.1855, 0.7879, 0.7949], ["O", "4a", 0.0518, 0.3432, 0.6446], ["O", "4a", 0.0727, 0.6913, 0.7492], ["O", "4a", 0.0754, 0.9851, 0.3078], ["O", "4a", 0.1762, 0.3256, 0.1316], ["O", "4a", 0.1818, 0.0124, 0.8076], ["O", "4a", 0.2307, 0.7172, 0.0738]], "relaxed_in": "r²SCAN+U+rVV10 (U = 1.7 eV on Mn)", "starting_structure": "a measured one from the Crystallography Open Database"}, "values": {"electron_mass_mₑ": 0.44, "electron_masses_by_direction_mₑ": {"along c": 0.43, "along a": 0.44, "along b": 0.47}, "electron_mass_within_layers_mₑ": 0.43, "electron_density_of_states_mass_mₑ": 0.44, "effective_density_of_conduction_states_at_300_K_per_cm3": 7.3e+18, "conduction_bottom_at": "Γ", "distance_to_the_next_conduction_band_of_its_spin_eV": 1.04, "hole_mass_mₑ": 43, "hole_masses_by_direction_mₑ": {"along c": 25, "along a": 40, "along b": "over 50"}, "hole_mass_within_layers_mₑ": 31, "hole_density_of_states_mass_mₑ": 18, "effective_density_of_valence_states_at_300_K_per_cm3": 1.9e+21, "valence_top_at": "zone-boundary point k = (0, 0.5, 0)", "distance_to_the_next_valence_band_of_its_spin_eV": 0.0}, "ground_state": {"method": "r²SCAN+U+rVV10", "program": "dft", "energy_above_hull_meV_per_atom": 0, "magnetic_order": "antiferromagnetic"}, "notes_on_the_results": {"notes": ["The valence band comes within 0.02 eV of its top at Γ too.", "Holes, whose edge lies at the zone-boundary point k = (0, 0.5, 0): 24.6 mₑ along c, 40.5 along a and 230 along b, with a harmonic mean of 43.1. Within the layers the mass runs from 24.6 mₑ along c to 40.5 along a, with a harmonic mean of 30.6. Their band comes within 0.02 eV of that edge at Γ, where the gap counts as direct. Their density-of-states mass, with all bands and valleys, is 18.0 mₑ. At the edge's own wavevector, the next band of its spin lies 0.04 eV lower. Among the states within 0.1 eV of the edge, that vertical distance falls to zero.", "A check of the slopes at some points suggests that the interpolation makes the holes about 8% too heavy."], "on_the_method": {"known_error": "We have no test on magnets or on bands as narrow as its holes', whose masses depend strongly on the functional and the U, and whose real carriers often hop as small polarons."}}, "run_times": {"this_property": ["r²SCAN+U+rVV10 single point with band energies, 7 runs (52 atoms, 80 k-points, spin-polarised): from 52 s (bands at 1 k-point) to 8.1 min (bands at 320 k-points) on 16 vCPUs (AMD EPYC), summing to 24 min.", "BoltzTraP2, band interpolation and Boltzmann transport (52 atoms, 14 bands, 264 irreducible k-points): 23 s on 4 vCPUs (AMD EPYC).", "Together these used 6.6 vCPU-hours."]}}